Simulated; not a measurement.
{"formula": "SrCu2Zn", "space_group": "Pmmn", "property": "relaxed structure and formation energy", "method": {"name": "r²SCAN", "program": "dft", "known_error": "On alloys and other crystals with few anions or none in our tests, it missed measured formation enthalpies by 0.05 eV per atom and volumes by 1.5% on average. Its competing phases and elements may have used any of our builds. Put on one zero, their energies agreed within 0.13 meV per atom in nine of ten, but about one magnetic run in fifty ended in another state."}, "notes": ["A learned potential took the relaxation's first steps, and DFT finished it. No distortion of lower symmetry was looked for, except any that an order of spins or orbitals brings, so the crystal may be unstable against one.", "The hull is built from a list of measured and predicted phases of these elements, in the same method. Most of those were relaxed by a learned potential and then loosely by DFT, which in a few left the potential's cell as it was.", "In our tests the cohesive energies of 22 transition metals missed by 0.4 eV per atom on average, and a compound carries its elements' errors in proportion.", "The states at the Fermi level are averaged over about 0.1 eV.", "The formation energy is relative to fcc Sr (ferromagnetic in r²SCAN, unlike the real metal; the moments lower that metal by about 8 meV per Sr atom), fcc Cu and hcp Zn."], "caution": "Some of these results are doubtful; see the notes after them.", "values": {"formation_energy_eV_per_atom": -0.138, "energy_above_hull_meV_per_atom": 23, "cohesive_energy_eV_per_atom": 2.9, "band_gap_eV": 0.0, "states_at_fermi_level_per_eV_per_atom": 0.47, "unenhanced_sommerfeld_coefficient_mJ_per_K2_per_mol_of_atoms": 1.12, "density_g_per_cm3": 5.65, "volume_Å3_per_atom": 20.58, "magnetic_order": "none", "dimensions_of_bonding": 3, "is_polar": false, "nearest_neighbours_Å": {"Cu–Zn": 2.48, "Sr–Cu": 3.04}, "neighbours": {"Sr": "8 Cu (2 at 3.04, 2 at 3.25 and 4 at 3.41 Å) and 6 Zn (2 at 3.51 and 4 at 3.65 Å)", "Cu": "3 Zn (2 at 2.48 and 1 at 2.49 Å), 3 Cu (1 at 2.52 and 2 at 2.55 Å) and 4 Sr (1 at 3.04, 1 at 3.25 and 2 at 3.41 Å)", "Zn": "6 Cu (4 at 2.48 and 2 at 2.49 Å) and 6 Sr (2 at 3.51 and 4 at 3.65 Å) [distorted icosahedron]"}, "lowest_mixture_of_other_formulas": [{"formula": "SrCu2Zn3", "space_group": "Cmcm", "share_of_atoms": 0.5, "formation_energy_eV_per_atom": -0.209, "structure_is_from": "Alexandria"}, {"formula": "SrCu3", "space_group": "R-3m", "share_of_atoms": 0.333, "formation_energy_eV_per_atom": -0.062, "structure_is_from": "OQMD"}, {"formula": "SrCu", "space_group": "P6_3/mmc", "share_of_atoms": 0.167, "formation_energy_eV_per_atom": -0.076, "structure_is_from": "the Materials Project"}], "energy_above_that_mixture_meV_per_atom": 0}, "structure": {"origin_choice": 2, "cell": {"a": 4.252, "b": 6.72, "c": 5.762}, "sites": [["Sr", "2a", 0.25, 0.25, 0.1174], ["Cu", "4e", 0.25, 0.0622, 0.5978], ["Zn", "2b", 0.25, 0.75, 0.3667]], "relaxed_in": "r²SCAN", "before_relaxation": {"source": "a calculated one from the Alexandria database", "space_group": "Pmmn", "origin_choice": 2, "cell": {"a": 4.301, "b": 6.867, "c": 5.749}, "sites": [["Sr", "2a", 0.25, 0.25, 0.1205], ["Cu", "4e", 0.25, 0.0614, 0.6026], ["Zn", "2b", 0.25, 0.75, 0.3666]]}}, "notes_on_the_results": {"notes": ["The crystal lies 23 meV per atom above another structure of this formula, one from OQMD in space group R-3m. That structure has a formation energy of −0.161 eV per atom and 20.6 Å³ per atom, and is listed with 4 atoms in its primitive cell. On its own mesh of k-points, that structure's gap is zero in r²SCAN.", "No lower state came from starting with parallel or opposed spins."]}, "run_times": {"relaxation_and_ground_state": ["The learned potential PET-MAD, first guess at the structure, which DFT may not use (8 atoms): 13 s on 4 vCPUs (AMD EPYC).", "r²SCAN single point, 10 runs (8 atoms): from 10 s (200 k-points, light settings) to 31 s (200 k-points, spin-polarised, light settings) on 4 vCPUs (AMD EPYC), summing to 3.1 min.", "r²SCAN single point, 2 runs (16 atoms, 96 k-points, spin-polarised, light settings): 7 to 8 s each on 16 vCPUs (AMD EPYC).", "r²SCAN relaxation, 2 runs (8 atoms): 11 s (480 k-points, 5 steps) and 21 s (240 k-points, 6 steps) on 16 vCPUs (AMD EPYC).", "r²SCAN single point with band energies (8 atoms, 280 k-points, bands at 246 k-points): 10 s on 16 vCPUs (AMD EPYC).", "Together these used 28 vCPU-minutes."]}}